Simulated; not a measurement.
{"formula": "LiNH2", "space_group": "I-4", "property": "effective masses", "method": {"name": "r²SCAN without spin–orbit coupling or phonons, as the bare bands' conductivity masses, averaged over each edge's carriers at 300 K", "program": "The DFT code and BoltzTraP2 26.3.1", "known_error": "We have no test on bands as narrow as its holes', whose masses depend strongly on the functional, and whose real carriers often hop as small polarons, while in our tests the electrons' masses of 12 semiconductors were 8% off HSE06's."}, "notes": ["A carrier's mass is the harmonic mean over directions.", "The distance to the next band is the least at one k-point, among the states within 0.1 eV of the edge.", "Values are capped at 50 mₑ. A heavier mass is only rough, and the interpolation's noise can make it far too light.", "Coordinates of k are in the reciprocal axes of the conventional cell.", "The remaining notes are on the crystal's structure and ground state.", "The gap in r²SCAN is typically 20 to 30% too narrow, by our tests."], "caution": "The crystal's structure or ground state is in some doubt; see the notes after the results.", "structure": {"cell": {"a": 4.942, "c": 10.257}, "sites": [["Li", "2a", 0, 0, 0], ["Li", "2c", 0, 0.5, 0.25], ["Li", "4e", 0, 0, 0.2435], ["N", "8g", 0.2309, 0.255, 0.1341], ["H", "8g", 0.0836, 0.3325, 0.6248], ["H", "8g", 0.1099, 0.7292, 0.4412]], "relaxed_in": "r²SCAN", "starting_structure": "a measured one, of the deuterated compound, from the Crystallography Open Database"}, "values": {"electron_mass_mₑ": 0.57, "electron_masses_by_direction_mₑ": {"in the ab plane": 0.58, "along c": 0.56}, "electron_density_of_states_mass_mₑ": 0.56, "effective_density_of_conduction_states_at_300_K_per_cm3": 1.1e+19, "conduction_bottom_at": "Γ", "distance_to_the_next_conduction_band_eV": 1.67, "hole_mass_mₑ": 6.9, "hole_masses_by_direction_mₑ": {"in the ab plane": 4.7, "along c": "over 50"}, "hole_density_of_states_mass_mₑ": 11, "effective_density_of_valence_states_at_300_K_per_cm3": 9.2e+20, "valence_top_at": "zone-boundary point k = (0.5, 0.5, 0)", "distance_to_the_next_valence_band_eV": 0.07}, "ground_state": {"method": "r²SCAN", "program": "dft", "energy_above_hull_meV_per_atom": 0, "magnetic_order": "none"}, "notes_on_the_results": {"notes": ["Holes, whose edge lies at the zone-boundary point k = (0.5, 0.5, 0): 4.68 mₑ in the ab plane and 120 along c, with a harmonic mean of 6.89. Their density-of-states mass, with all bands and valleys, is 11.0 mₑ. At the edge's own wavevector, the next band lies 0.08 eV lower. Among the states within 0.1 eV of the edge, that vertical distance falls to about 0.07 eV.", "The remaining notes are on the crystal's structure and ground state.", "Only estimates put some other structures of this formula higher, so one may still be lower. They rest partly on a stored DFT result in the DFT code's r²SCAN+rVV10, shifted by a fit to the scale of the DFT code's r²SCAN, and partly on structures that a learned potential relaxed, and DFT didn't."]}, "run_times": {"this_property": ["r²SCAN single point with band energies, 2 runs (16 atoms, 75 k-points): 9 s (bands at 67 k-points) and 14 s (bands at 75 k-points) on 4 vCPUs (AMD EPYC).", "r²SCAN single point with band energies, 3 runs (16 atoms, 75 k-points): from 6 s (bands at 320 k-points) to 11 s (bands at 293 k-points) on 16 vCPUs (AMD EPYC), summing to 26 s.", "BoltzTraP2, band interpolation and Boltzmann transport (16 atoms, 4 bands, 395 irreducible k-points): 6 s on 4 vCPUs (Intel Xeon).", "Together these used 8.9 vCPU-minutes."]}}